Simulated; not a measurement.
{"formula": "Cu2NiSn", "space_group": "Fm-3m", "property": "relaxed structure and ground state", "method": {"name": "r²SCAN+D3", "program": "dft", "in_general": "The crystal is relaxed with density functional theory in a plane-wave PAW code, using r²SCAN+D3, with spin. That is r²SCAN, a meta-GGA functional, with the D3(BJ) correction for dispersion forces. DFT starts from a learned potential's guess (PET-MAD or PET-OMat) where that lies near the starting structure, and from the starting structure too where the guess goes far. A few collinear magnetic orders are tried wherever a moment survives, and the relaxation keeps the starting symmetry unless such an order lowers it. All this is at 0 K, for perfectly ordered crystals, without zero-point energy, spin–orbit coupling or a Hubbard U. D3 adds an attraction between pairs of atoms, whose strength goes by their elements and their numbers of neighbours. It is used with Becke–Johnson damping and without its three-body term. D4 has one, but its pair terms differ too, since they depend on charges and have other fitted numbers. In the binding between layers, chains or molecules, that difference outweighed the triples in about half of 38 crystals that we compared. For some elements the pairs' strength can change abruptly with the number of neighbours, which put steps of up to 75 meV per atom in the energies of their measured crystals as we scaled the cells. Such steps turned up with Cr, Mn, Fe, Co, Ni, Ge, Mo, Tc, Ru, Pd, In, Sn, W, Re, Tl and Pb, though seldom with some of them.", "caveats": ["Grey tin, the reference for Sn, really lies about 0.02 eV per atom below white tin, the metal (Mehl et al., arXiv:2010.07168), and r²SCAN makes that 0.13. So a metal's formation energy can be about 0.1 eV too high for each Sn atom, as our fit to measured intermetallics also finds, with a wide scatter. That changes its energy above competing phases only as far as elemental Sn is one of those competing phases."]}, "notes": ["Grey tin, the reference for Sn, really lies about 0.02 eV per atom below white tin, the metal (Mehl et al., arXiv:2010.07168), and r²SCAN makes that 0.13. So a metal's formation energy can be about 0.1 eV too high for each Sn atom, as our fit to measured intermetallics also finds, with a wide scatter. That changes its energy above competing phases only as far as elemental Sn is one of those competing phases.", "The dispersion term of r²SCAN+D3 can change abruptly with an atom's number of neighbours. As we scaled measured crystals' cells, this put steps of up to 15 meV per atom in the energies of some with Ni, and of up to 6 meV per atom in the energies of some with Sn. We didn't check this crystal or its elements' references for such a step. One could make its cell and energy wrong."], "values": {"volume_Å3_per_atom": 13.22, "density_g_per_cm3": 9.56, "formation_energy_eV_per_atom": 0.058, "band_gap_eV": 0.0, "magnetic_order": "none"}, "structure": {"cell": {"a": 5.958}, "sites": [["Cu", "8c", 0.25, 0.25, 0.25], ["Ni", "4a", 0, 0, 0], ["Sn", "4b", 0.5, 0.5, 0.5]], "relaxed_in": "r²SCAN+D3", "starting_structure": "a calculated one from the Materials Project", "before_relaxation": {"space_group": "Fm-3m", "cell": {"a": 6.051}, "sites": [["Cu", "8c", 0.25, 0.25, 0.25], ["Ni", "4a", 0, 0, 0], ["Sn", "4b", 0.5, 0.5, 0.5]]}}, "notes_on_the_results": {"notes": ["Relaxed Cu₂NiSn: space group Fm-3m, 4 atoms in the primitive cell, 13.22 Å³ per atom, 9.56 g/cm³", "Neighbours: Cu has 4 Ni at 2.58 Å, 4 Sn at 2.58 Å and 6 Cu at 2.98 Å. Ni has 8 Cu at 2.58 Å and 6 Sn at 2.98 Å. Sn has 8 Cu at 2.58 Å and 6 Ni at 2.98 Å.", "Formation energy: 0.058 eV per atom, from fcc Cu (space group Fm-3m), ferromagnetic fcc Ni (space group Fm-3m) and grey Sn (space group Fd-3m).", "Magnetism: no moments. No lower state came from starting with parallel or opposed spins.", "Band gap (r²SCAN+D3): none, so it is a metal. The density of states at the Fermi level, averaged over about 0.1 eV, is 0.39 per eV per atom."]}, "run_times": {"this_calculation": ["The learned potential PET-OMat, first guess at the structure, which DFT may not use (4 atoms): 7 s on 4 vCPUs (Intel Xeon).", "r²SCAN+D3 single point, 8 runs: from 3 s (4 atoms, 6×6×6 k-mesh, spin-polarised) to 18 s (8 atoms, 432 k-points, spin-polarised, light settings) on 4 vCPUs (AMD EPYC), summing to 44 s.", "r²SCAN+D3 relaxation, 2 runs (4 atoms): 4 s (9×9×9 k-mesh, 5 steps) and 6 s (16×16×16 k-mesh, 4 steps) on 4 vCPUs (AMD EPYC).", "r²SCAN+D3 single point with band energies (4 atoms, 1,024 k-points, bands at 145 k-points): 4 s on 4 vCPUs (AMD EPYC).", "s-dftd3, D3 dispersion energies at several volumes (4 atoms): 1 s on 4 vCPUs (Intel Xeon).", "Together these used 4.4 vCPU-minutes."]}}